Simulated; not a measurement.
{"series": "A free film of a compound in the phase polar orthorhombic (Pca2₁) with (011) faces, 8 layers of cations thick, at its crystal's own lattice, bare", "what_changes": "the compound", "about": "These values are gathered from the members' own records, and the series may have further members that aren't given here. A pair of members is compared in the methods that have both. The methods disagree on it if two put it in opposite orders, each by more than any stated margin, and it's otherwise too close to tell if one is within that margin. Signs are counted likewise. A percentage is null where the mean size is within the margin. Agreement between methods doesn't show that they're right.", "quantities": [{"quantity": "the film's energy over the compound's usual crystal, in meV per cation", "methods_and_checks": ["Single points, in VASP unless another code is named, on r²SCAN+rVV10 structures that the learned potential PET-MAD searched, at 0 K with static nuclei. One-shot HSE06 is HSE06's energy and levels on r²SCAN+rVV10's orbitals, without self-consistency. r²SCAN+rVV10's bare surface energies, as means over Wulff shapes, against 17 measured on oxides, nearly all by calorimetry on powders: 28% off on average (our mark is 25%), and 7 are too large in size; the changes between them are 79% off (mark 50%), and 37 of 49 go the right way. This missed our marks. The measurements disagree too: monoclinic ZrO2 has 3.45 J/m² by its heat of solution (Radha et al., 2009), and 1.93 by that of adsorbing water (Drazin and Castro, 2015). r²SCAN+rVV10's shifts of the outer atoms, against 18 from diffraction on TiO2, Al2O3, MgO and ZnO: 64% off on average (our mark is 40%), and 12 are too large in size; 16 of 18 have the right sign. This missed our marks. A search with twice the effort, from another seed, found a lower form, by over 0.02 J/m², in 0 of 40 bare films that keep their phase. The largest gain was 0.00 J/m², or 0% of their mean surface energy. The records give the forms so found, but a film with no such start may have missed as much."], "members": [{"member": "HfO2", "note": "A film that we count as having left this phase is 0.36 J/m² lower in r²SCAN+rVV10. Its faces have over 11 μC/cm² of uncancelled charge. Any faces with which it leaves its phase are passed over, so its faces needn't be those that it has at other thicknesses.", "r²SCAN+rVV10": 669.5, "r²SCAN": 608.7, "PBEsol": 568.0, "LDA": 622.2, "one-shot HSE06": 573.3, "HSE06": 571.7}, {"member": "ZrO2", "note": "A film that we count as having left this phase is 0.37 J/m² lower in r²SCAN+rVV10. Its faces have over 11 μC/cm² of uncancelled charge. Any faces with which it leaves its phase are passed over, so its faces needn't be those that it has at other thicknesses.", "r²SCAN+rVV10": 606.6, "r²SCAN": 548.9, "PBEsol": 516.7, "LDA": 572.0, "one-shot HSE06": 525.0, "HSE06": 524.7}, {"member": "Hf0.5Zr0.5O2", "note": "A film that we count as having left this phase is 0.35 J/m² lower in r²SCAN+rVV10. Its faces have over 11 μC/cm² of uncancelled charge. Any faces with which it leaves its phase are passed over, so its faces needn't be those that it has at other thicknesses.", "r²SCAN+rVV10": 633.7, "r²SCAN": 574.4, "PBEsol": 538.3, "LDA": 592.5, "one-shot HSE06": 544.4, "HSE06": 543.5}], "agreement": {"margin": 3.0, "all methods": {"on_each_member's_sign": {"agree": 3, "disagree": 0}, "on_each_pair's_order": {"agree": 3, "disagree": 0}}, "r²SCAN against r²SCAN+rVV10": {"on_each_member's_sign": {"agree": 3, "disagree": 0}, "on_each_pair's_order": {"agree": 3, "disagree": 0}, "mean_difference": -59.3, "mean_absolute_difference_as_percent_of_the_mean_size": 9.3, "mean_absolute_difference_in_changes_between_members_as_percent_of_their_mean_size": 4.9}, "PBEsol against r²SCAN+rVV10": {"on_each_member's_sign": {"agree": 3, "disagree": 0}, "on_each_pair's_order": {"agree": 3, "disagree": 0}, "mean_difference": -95.6, "mean_absolute_difference_as_percent_of_the_mean_size": 15.0, "mean_absolute_difference_in_changes_between_members_as_percent_of_their_mean_size": 18.4}, "LDA against r²SCAN+rVV10": {"on_each_member's_sign": {"agree": 3, "disagree": 0}, "on_each_pair's_order": {"agree": 3, "disagree": 0}, "mean_difference": -41.0, "mean_absolute_difference_as_percent_of_the_mean_size": 6.4, "mean_absolute_difference_in_changes_between_members_as_percent_of_their_mean_size": 20.2}, "one-shot HSE06 against r²SCAN+rVV10": {"on_each_member's_sign": {"agree": 3, "disagree": 0}, "on_each_pair's_order": {"agree": 3, "disagree": 0}, "mean_difference": -89.0, "mean_absolute_difference_as_percent_of_the_mean_size": 14.0, "mean_absolute_difference_in_changes_between_members_as_percent_of_their_mean_size": 23.2}, "HSE06 against r²SCAN+rVV10": {"on_each_member's_sign": {"agree": 3, "disagree": 0}, "on_each_pair's_order": {"agree": 3, "disagree": 0}, "mean_difference": -90.0, "mean_absolute_difference_as_percent_of_the_mean_size": 14.1, "mean_absolute_difference_in_changes_between_members_as_percent_of_their_mean_size": 25.3}}}, {"quantity": "the film's gap, in eV", "methods_and_checks": ["Single points, in VASP unless another code is named, on r²SCAN+rVV10 structures that the learned potential PET-MAD searched, at 0 K with static nuclei. One-shot HSE06 is HSE06's energy and levels on r²SCAN+rVV10's orbitals, without self-consistency. The crystals' ionisation energies in HSE06, one-shot or self-consistent, against 9 from photoemission on oxides and GaN: 7% off on average (our mark is 10%), and 3 are too large in size; the changes between them are 71% off (mark 50%), and 24 of 27 go the right way. This missed our marks. A search with twice the effort, from another seed, found a lower form, by over 0.02 J/m², in 0 of 40 bare films that keep their phase. The largest gain was 0.00 J/m², or 0% of their mean surface energy. The records give the forms so found, but a film with no such start may have missed as much. One-shot gaps are wider than self-consistent ones by 10% in TiO2, 32% in CeO2, and within 5% of them in our other compounds that had both."], "members": [{"member": "HfO2", "note": "A film that we count as having left this phase is 0.36 J/m² lower in r²SCAN+rVV10. Its faces have over 11 μC/cm² of uncancelled charge. Any faces with which it leaves its phase are passed over, so its faces needn't be those that it has at other thicknesses.", "r²SCAN+rVV10": 2.67, "one-shot HSE06": 3.68, "HSE06": 3.44}, {"member": "ZrO2", "note": "A film that we count as having left this phase is 0.37 J/m² lower in r²SCAN+rVV10. Its faces have over 11 μC/cm² of uncancelled charge. Any faces with which it leaves its phase are passed over, so its faces needn't be those that it has at other thicknesses.", "r²SCAN+rVV10": 2.87, "one-shot HSE06": 3.99, "HSE06": 3.73}, {"member": "Hf0.5Zr0.5O2", "note": "A film that we count as having left this phase is 0.35 J/m² lower in r²SCAN+rVV10. Its faces have over 11 μC/cm² of uncancelled charge. Any faces with which it leaves its phase are passed over, so its faces needn't be those that it has at other thicknesses.", "r²SCAN+rVV10": 2.88, "one-shot HSE06": 3.98, "HSE06": 3.72}], "agreement": {"margin": 0.05, "all methods": {"on_each_member's_sign": {"agree": 3, "disagree": 0}, "on_each_pair's_order": {"agree": 2, "disagree": 0, "too_close_to_tell": 1}}, "one-shot HSE06 against r²SCAN+rVV10": {"on_each_member's_sign": {"agree": 3, "disagree": 0}, "on_each_pair's_order": {"agree": 2, "disagree": 0, "too_close_to_tell": 1}, "mean_difference": 1.08, "mean_absolute_difference_as_percent_of_the_mean_size": 38.4, "mean_absolute_difference_in_changes_between_members_as_percent_of_their_mean_size": 52.4}, "HSE06 against r²SCAN+rVV10": {"on_each_member's_sign": {"agree": 3, "disagree": 0}, "on_each_pair's_order": {"agree": 2, "disagree": 0, "too_close_to_tell": 1}, "mean_difference": 0.823, "mean_absolute_difference_as_percent_of_the_mean_size": 29.3, "mean_absolute_difference_in_changes_between_members_as_percent_of_their_mean_size": 42.9}}}, {"quantity": "the vacuum's level beside the polarisation's negative face, over that beside its positive one, in eV", "methods_and_checks": ["Single points, in VASP unless another code is named, on r²SCAN+rVV10 structures that the learned potential PET-MAD searched, at 0 K with static nuclei. One-shot HSE06 is HSE06's energy and levels on r²SCAN+rVV10's orbitals, without self-consistency. It hasn't been checked against measurements. A search with twice the effort, from another seed, found a lower form, by over 0.02 J/m², in 0 of 40 bare films that keep their phase. The largest gain was 0.00 J/m², or 0% of their mean surface energy. The records give the forms so found, but a film with no such start may have missed as much."], "members": [{"member": "HfO2", "note": "A film that we count as having left this phase is 0.36 J/m² lower in r²SCAN+rVV10. Its faces have over 11 μC/cm² of uncancelled charge. Any faces with which it leaves its phase are passed over, so its faces needn't be those that it has at other thicknesses.", "r²SCAN+rVV10": 2.06, "r²SCAN": 2.06, "PBEsol": 1.88, "LDA": 1.86}, {"member": "ZrO2", "note": "A film that we count as having left this phase is 0.37 J/m² lower in r²SCAN+rVV10. Its faces have over 11 μC/cm² of uncancelled charge. Any faces with which it leaves its phase are passed over, so its faces needn't be those that it has at other thicknesses.", "r²SCAN+rVV10": 1.7, "r²SCAN": 1.73, "PBEsol": 1.56, "LDA": 1.57}, {"member": "Hf0.5Zr0.5O2", "note": "A film that we count as having left this phase is 0.35 J/m² lower in r²SCAN+rVV10. Its faces have over 11 μC/cm² of uncancelled charge. Any faces with which it leaves its phase are passed over, so its faces needn't be those that it has at other thicknesses.", "r²SCAN+rVV10": 1.74, "r²SCAN": 1.74, "PBEsol": 1.59, "LDA": 1.57}], "agreement": {"margin": 0.05, "all methods": {"on_each_member's_sign": {"agree": 3, "disagree": 0}, "on_each_pair's_order": {"agree": 2, "disagree": 0, "too_close_to_tell": 1}}, "r²SCAN against r²SCAN+rVV10": {"on_each_member's_sign": {"agree": 3, "disagree": 0}, "on_each_pair's_order": {"agree": 2, "disagree": 0, "too_close_to_tell": 1}, "mean_difference": 0.01, "mean_absolute_difference_as_percent_of_the_mean_size": 0.5, "mean_absolute_difference_in_changes_between_members_as_percent_of_their_mean_size": 8.3}, "PBEsol against r²SCAN+rVV10": {"on_each_member's_sign": {"agree": 3, "disagree": 0}, "on_each_pair's_order": {"agree": 2, "disagree": 0, "too_close_to_tell": 1}, "mean_difference": -0.157, "mean_absolute_difference_as_percent_of_the_mean_size": 8.5, "mean_absolute_difference_in_changes_between_members_as_percent_of_their_mean_size": 11.1}, "LDA against r²SCAN+rVV10": {"on_each_member's_sign": {"agree": 3, "disagree": 0}, "on_each_pair's_order": {"agree": 2, "disagree": 0, "too_close_to_tell": 1}, "mean_difference": -0.167, "mean_absolute_difference_as_percent_of_the_mean_size": 9.1, "mean_absolute_difference_in_changes_between_members_as_percent_of_their_mean_size": 19.4}}}, {"quantity": "the polar shift in the film's middle, as a percentage of the crystal's", "methods_and_checks": ["Single points, in VASP unless another code is named, on r²SCAN+rVV10 structures that the learned potential PET-MAD searched, at 0 K with static nuclei. One-shot HSE06 is HSE06's energy and levels on r²SCAN+rVV10's orbitals, without self-consistency. It hasn't been checked against measurements. A search with twice the effort, from another seed, found a lower form, by over 0.02 J/m², in 0 of 40 bare films that keep their phase. The largest gain was 0.00 J/m², or 0% of their mean surface energy. The records give the forms so found, but a film with no such start may have missed as much."], "members": [{"member": "HfO2", "note": "A film that we count as having left this phase is 0.36 J/m² lower in r²SCAN+rVV10. Its faces have over 11 μC/cm² of uncancelled charge. Any faces with which it leaves its phase are passed over, so its faces needn't be those that it has at other thicknesses.", "r²SCAN+rVV10": 38.0}, {"member": "ZrO2", "note": "A film that we count as having left this phase is 0.37 J/m² lower in r²SCAN+rVV10. Its faces have over 11 μC/cm² of uncancelled charge. Any faces with which it leaves its phase are passed over, so its faces needn't be those that it has at other thicknesses.", "r²SCAN+rVV10": 37.0}, {"member": "Hf0.5Zr0.5O2", "note": "A film that we count as having left this phase is 0.35 J/m² lower in r²SCAN+rVV10. Its faces have over 11 μC/cm² of uncancelled charge. Any faces with which it leaves its phase are passed over, so its faces needn't be those that it has at other thicknesses.", "r²SCAN+rVV10": 39.0}]}]}